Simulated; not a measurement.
{"formula": "Ba2ZnGa3Ge4", "space_group": "P-4m2", "property": "relaxed structure and formation energy", "method": {"name": "r²SCAN", "program": "dft", "known_error": "On alloys and other crystals with few anions or none in our tests, it missed measured formation enthalpies by 0.05 eV per atom and volumes by 1.5% on average. Its competing phases and elements may have used any of our builds. Put on one zero, their energies agreed within 0.13 meV per atom in nine of ten, but about one magnetic run in fifty ended in another state."}, "notes": ["A learned potential took the relaxation's first steps, and DFT finished it. No distortion of lower symmetry was looked for, except any that an order of spins or orbitals brings, so the crystal may be unstable against one.", "The hull is built from a list of measured and predicted phases of these elements, in the same method. Most of those were relaxed by a learned potential and then loosely by DFT, which in a few left the potential's cell as it was.", "The states at the Fermi level are averaged over about 0.1 eV.", "A label such as Ga1 counts that element's sites, in the structure's order.", "The formation energy is relative to bcc Ba, hcp Zn, α-Ga and diamond Ge.", "Our list of phases has no other structure of this formula, so none was compared."], "values": {"formation_energy_eV_per_atom": -0.422, "energy_above_hull_meV_per_atom": 57, "cohesive_energy_eV_per_atom": 3.38, "band_gap_eV": 0.0, "states_at_fermi_level_per_eV_per_atom": 0.22, "unenhanced_sommerfeld_coefficient_mJ_per_K2_per_mol_of_atoms": 0.53, "density_g_per_cm3": 6.17, "volume_Å3_per_atom": 22.6, "magnetic_order": "none", "dimensions_of_bonding": 3, "is_polar": false, "nearest_neighbours_Å": {"Ga–Ge": 2.57, "Zn–Ge": 2.68, "Ba–Zn": 3.44}, "neighbours": {"Ba": "2 Zn at 3.44 Å, 7 Ga (2 at 3.44, 4 at 3.61 and 1 at 3.72 Å) and 9 Ge (4 at 3.46, 4 at 3.58 and 1 at 3.74 Å)", "Zn": "4 Ge at 2.68 Å, 4 Ga at 3.36 Å and 4 Ba at 3.44 Å", "Ga1": "4 Ge at 2.68 Å, 4 Zn at 3.36 Å and 4 Ba at 3.44 Å", "Ga2": "5 Ge (1 at 2.57 and 4 at 2.66 Å) and 5 Ba (4 at 3.61 and 1 at 3.72 Å)", "Ge1 and Ge2": "4 Ga at 2.66 Å, 4 Ge at 3.36 Å and 4 Ba at 3.46 Å", "Ge3": "3 Ga (1 at 2.57 and 2 at 2.68 Å), 2 Zn at 2.68 Å and 5 Ba (4 at 3.58 and 1 at 3.74 Å)"}, "lowest_mixture_of_other_formulas": [{"formula": "BaGa2Ge2", "space_group": "Pnma", "share_of_atoms": 0.75, "formation_energy_eV_per_atom": -0.49, "structure_is_by_analogy": true}, {"formula": "BaZn2Ge2", "space_group": "I4/mmm", "share_of_atoms": 0.25, "formation_energy_eV_per_atom": -0.446, "structure_is_from": "the Materials Project"}], "energy_above_that_mixture_meV_per_atom": 57}, "structure": {"cell": {"a": 4.747, "c": 10.028}, "sites": [["Ba", "2g", 0, 0.5, 0.2488], ["Zn", "1a", 0, 0, 0], ["Ga", "1b", 0.5, 0.5, 0], ["Ga", "2g", 0, 0.5, 0.6195], ["Ge", "1c", 0.5, 0.5, 0.5], ["Ge", "1d", 0, 0, 0.5], ["Ge", "2g", 0, 0.5, 0.876]], "relaxed_in": "r²SCAN", "before_relaxation": {"source": "a calculated one from the Alexandria database", "space_group": "P-4m2", "cell": {"a": 4.793, "c": 10.168}, "sites": [["Ba", "2g", 0, 0.5, 0.2505], ["Zn", "1a", 0, 0, 0], ["Ga", "1b", 0.5, 0.5, 0], ["Ga", "2g", 0, 0.5, 0.6192], ["Ge", "1c", 0.5, 0.5, 0.5], ["Ge", "1d", 0, 0, 0.5], ["Ge", "2g", 0, 0.5, 0.8752]]}}, "notes_on_the_results": {"notes": ["No moments survive from a start with parallel spins."]}, "run_times": {"relaxation_and_ground_state": ["The learned potential PET-MAD, first guess at the structure, which DFT may not use (10 atoms): 15 s on 4 vCPUs (AMD EPYC).", "r²SCAN single point, 4 runs (10 atoms): from 12 s (144 k-points, light settings) to 25 s (384 k-points) on 4 vCPUs (AMD EPYC), summing to 74 s.", "r²SCAN relaxation (10 atoms, 192 k-points, 6 steps): 12 s on 16 vCPUs (AMD EPYC).", "r²SCAN single point with band energies (10 atoms, 196 k-points, bands at 121 k-points): 17 s on 16 vCPUs (AMD EPYC).", "Together these used 14 vCPU-minutes."]}}